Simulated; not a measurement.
{"formula": "Nd6Mg23C", "space_group": "Fm-3m", "property": "orbital make-up of the electronic states", "method": {"name": "r²SCAN, with Löwdin's projections of the states", "program": "our DFT code", "known_error": "In our tests on 61 crystals, our DFT code and VASP agreed within 0.05 eV on a centre and 1 point on a share nine times in ten, but another choice of orbitals often changes a share by 10 to 60% of itself, and typically moves a centre by 0.1 eV, or by 0.3 for an early metal's d and 0.7 for a metal's p."}, "notes": ["Our DFT code projects the states on free atoms' orbitals, made orthogonal by Löwdin's method, and our own script averages over energy, so counts and shares are approximate.", "A shell's centre is the mean energy of the middle 80% of its filled states, over all its element's atoms, and its marks are the means around their 10% and 90% points. Its count includes its share of the bonds, so a formally empty shell has one too.", "Energies are from the Fermi level, and states are counted down to −17 eV. A shell may have gaps between its marks, so its centre is a mean and needn't be a level. Weight in a distant band can pull a mark far out, and the centre too.", "Densities of states are of both spins, and are converged to about 5%, except beside narrow peaks and in dips. Those at the Fermi level are averaged over about 0.1 eV, so beside a steep edge they take in its tail.", "The d shell of Nd is wide enough to take in part of the neighbours' states, so its weight in the filled states and at the Fermi level can be too high.", "The remaining notes are on the crystal's structure and ground state.", "Nd is calculated as trivalent, with its 4f electrons held in the core, so their moment and levels are left out. Its PAW file is pslibrary's, regenerated with an added f projector that was set by agreement with VASP."], "caution": "Some of these results are doubtful; see the notes after them.", "values": {"filled_shells": {"Nd 5d": {"electrons_per_atom": 2.7, "centre_eV": -1.25, "lower_mark_eV": -3.3, "upper_mark_eV": -0.2}, "C 2p": {"electrons_per_atom": 3.2, "centre_eV": -1.89, "lower_mark_eV": -2.5, "upper_mark_eV": -1.1}}, "states_at_the_fermi_level_per_eV_per_atom": 0.63, "mean_states_per_eV_per_atom_in_ranges_from_the_fermi_level": {"−1.5 to 0 eV": 0.56, "−0.3 to 0 eV": 0.57, "0 to 0.3 eV": 0.45, "0 to 1.5 eV": 0.49}, "shares_at_the_fermi_level_percent": {"Nd 5d": 51, "C 2p": 1, "the rest": 48}, "states_at_the_fermi_level_per_eV_per_atom_of_its_element": {"Nd 5d": 1.62, "C 2p": 0.15}}, "structure": {"cell": {"a": 14.382}, "sites": [["Nd", "24e", 0.3168, 0, 0], ["Mg", "4a", 0, 0, 0], ["Mg", "24d", 0, 0.25, 0.25], ["Mg", "32f", 0.1206, 0.1206, 0.1206], ["Mg", "32f", 0.3284, 0.3284, 0.3284], ["C", "4b", 0.5, 0.5, 0.5]], "relaxed_in": "r²SCAN", "starting_structure": "a measured one from the Crystallography Open Database"}, "ground_state": {"method": "r²SCAN", "program": "our DFT code", "energy_above_hull_meV_per_atom": 0, "magnetic_order_without_4f_moments": "none"}, "notes_on_the_results": {"notes": ["Within 1.5 eV of the Fermi level the density of states, per eV and atom and averaged over about 0.1 eV, is highest (0.78) at −0.65 eV. It stays above half of that from −1.13 to +0.18 eV. Within 1.5 eV of the Fermi level it is lowest (0.35) at +0.85 eV.", "The rest of the states lies in shells that aren't named, such as most elements' outer s, or in no orbital, as between the atoms. At the Fermi level it is so large that the named shells are a poor description. Most metals' empty p shells aren't projected on, so their neighbours' counts and shares take in part of that weight."]}, "run_times": {"this_property": ["Our DFT code, r²SCAN single point with density of states (30 atoms, 5×5×5 k-mesh, 8×8×8 k-mesh for the density of states): 42 s on 16 vCPUs (AMD EPYC)."]}}